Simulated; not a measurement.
{"title": "Diffusion of Ir through hexagonal NbN, by N vacancies", "series": ["Guests in hexagonal NbN, on the N site", "Ir in conducting nitrides, on a non-metal's site"], "method": "Plane-wave PAW DFT in our DFT code, in a neutral periodic cell of the ideal crystal, of fixed size, at 0 K, with no zero-point energy or spin–orbit coupling. The learned potential PET-OMat-S 1.0 proposed starting structures, and gives none of the values. r²SCAN relaxed them with quicker settings: a 2×2×2 k-mesh, a smearing of 0.2 eV, coarser grids, larger cores for a host's late metals, and plane waves that fade out around 390 eV. r²SCAN's energies are single points at those structures, on a 6×6×6 mesh (interpolated from a coarser one) with that cutoff at 570 eV and a search for lower electronic and magnetic states, and are extrapolated from a smearing of 0.1 eV to none. PBEsol, RPBE and optB86b-vdW gave single points on the coarse mesh, with spin only where r²SCAN has moments and with those structures stretched to each one's own lattice, and take r²SCAN's correction for the mesh.", "search": "The potential found 9 forms and tried 61 paths between them. r²SCAN then made 10 relaxations, screened the saddles that could matter by single points, and made 11 climbing-image elastic bands, from bent starts. No saddle's vibrations were calculated. The search allows one vacancy, within 5.2 Å of the guest, and at most one host atom on a wrong site, so it leaves out clusters of vacancies. This is diffusion through the perfect lattice, while in a real film grain boundaries are often much faster.", "definitions": "The migration barrier is the highest saddle of the lowest path found on which the guest can travel without end, over the defect's lowest form. The pair has to travel as a whole, so the vacancy must also get round the guest, or leave it and come back. A binding energy is positive where the two attract. The activation energies are the highest saddle over the lone guest on its site, with and without the cost of making the vacancy, and hold at low temperature while few guests are paired. But where a vacancy costs less than the binding energy, most guests on these sites are paired in equilibrium, so the one with equilibrium vacancies counts from the pair, and equals the migration barrier. Clusters aren't allowed for. A guest that prefers another sort of site has to pay that difference too. A removed host atom goes to a reservoir at either of two limits. Each is where the host meets that pure element (body-centred cubic Nb; N₂ gas) or, if that comes first, where the other element's vacancies cost nothing. Each method has its own limits, which are named as in r²SCAN. These are outer bounds, which ignore antisites, the host's other compounds and any that the guest would form. A relaxation volume is by how much the defect would swell the crystal at a fixed shape (which the bulk modulus also assumes), and directions are on the conventional cell's three axes.", "known_errors": "Against measurements, the main method's activation energies with equilibrium vacancies, taken at a pure element's chemical potential or midway between the two and not at these records' narrower limits, were 51% off on average (2.25 eV, and at worst 101% too high, for Mo in MoSi₂) for 10 cases in TiC, ZrC, NbC, NiAl, MoSi₂, TiSi₂, CoSi₂ and TiN, and 9 were too high. That misses our mark for the values. The other functionals erred alike. The cell's size and the search's limits explain a part. The rest, which wasn't tested, is probably that real samples are off stoichiometry, and diffuse by clusters of defects or along boundaries. So diffusion in a real film may be many decades faster. The barrier wasn't checked apart from the other terms. In tests, a final mesh 1.6 times as dense moved 9 barriers by 0.01 eV on average (0.4% of their size, and 0.03 eV at most), and 21 vacancies' formation energies by 0.03 eV on average (1.4% of their size, and 0.13 eV at most). Cells of twice the size moved 14 barriers by 0.09 eV on average (3.0% of their size, and 0.39 eV at most), and 12 vacancies' formation energies by 0.07 eV on average (2.3% of their size, and 0.29 eV at most). VASP in our DFT code's place moved 7 barriers by 0.01 eV on average (0.3% of their size, and 0.02 eV at most), and 4 vacancies' formation energies by 0.01 eV on average (0.3% of their size, and 0.02 eV at most). The search can miss a lower path or form. Of 53 routes that a test searched again, twice as hard and with other potentials, 4 ended with a saddle or a resting form over 0.1 eV lower, and 2 with one that much higher, by up to 23% of the barrier. Binding energies are less sure in proportion. The denser mesh moved 7 of them by 0.03 eV on average (9% of their size, and 0.06 eV at most), and the larger cells moved 10 by 0.04 eV (10%, and 0.14 eV at most).", "host": {"name": "hexagonal NbN", "structure": "WC type", "space_group": "P-6m2 (187)", "r²SCAN lattice constants, Å": [2.953, 2.953, 2.876], "r²SCAN bulk modulus, GPa": 332, "supercell": "128 sites, at least 11.5 Å from their images", "formation energy, eV per atom": {"r²SCAN": -1.33, "PBEsol": -1.33, "RPBE": -0.95, "optB86b-vdW": -1.34}, "r²SCAN mean Bader charges, e": {"Nb": 1.59, "N": -1.59}, "r²SCAN chemical potentials, in eV from the pure elements'": {"Nb-rich": {"Nb": 0.0, "N": -2.66}, "N-rich": {"Nb": -2.66, "N": 0.0}}}, "values": {"migration barrier, eV": {"r²SCAN": 3.58, "PBEsol": 3.23, "RPBE": 3.14, "optB86b-vdW": 3.24}, "vacancy's formation energy, eV": {"against pure N": {"r²SCAN": 4.62, "PBEsol": 4.63, "RPBE": 3.73, "optB86b-vdW": 4.63}, "Nb-rich": {"r²SCAN": 1.96, "PBEsol": 1.97, "RPBE": 1.82, "optB86b-vdW": 1.96}, "N-rich": {"r²SCAN": 4.62, "PBEsol": 4.63, "RPBE": 3.73, "optB86b-vdW": 4.63}}, "activation energy with equilibrium vacancies, eV": {"Nb-rich": {"r²SCAN": 4.39, "PBEsol": 4.09, "RPBE": 3.88, "optB86b-vdW": 4.15}, "N-rich": {"r²SCAN": 7.05, "PBEsol": 6.75, "RPBE": 5.79, "optB86b-vdW": 6.82}}, "binding energy of the lowest pair, eV": {"r²SCAN": 1.15, "PBEsol": 1.12, "RPBE": 1.08, "optB86b-vdW": 1.05}, "activation energy at a fixed concentration of vacancies, eV": {"r²SCAN": 2.43, "PBEsol": 2.11, "RPBE": 2.06, "optB86b-vdW": 2.19}, "r²SCAN binding energy of a pair 5.11 Å apart, partly with the quicker settings, eV": 0.19, "the path's highest hop that moves the guest": {"in which": "an atom of N moves 2.93 Å", "its top over the lowest pair, eV": {"r²SCAN": 3.58, "PBEsol": 3.23, "RPBE": 3.14, "optB86b-vdW": 3.24}}, "directions": "That barrier is for travel within the (0 0 1) plane or any equivalent. A vacancy that goes further than 5.2 Å from the guest wasn't tried, and might open more directions at that barrier.", "migration barrier in all three dimensions (an upper bound), eV": {"r²SCAN": 4.3, "PBEsol": 4.1, "RPBE": 3.74, "optB86b-vdW": 4.02}, "agreement": "r²SCAN, PBEsol, RPBE and optB86b-vdW put the migration barrier from 3.14 to 3.58 eV, a spread of 12% of r²SCAN's value."}, "rates": {"about": "Each is log₁₀ of a rate in s⁻¹, as ν exp(−E/kT) with that functional's energy. ν is 12 THz, the frequency in a sine-shaped well of the limiting hop's r²SCAN height, length and mass. That leaves out the entropy and the number of equivalent hops, which can add two or more decades, and an error of 0.1 eV is 0.75 decades at 400 °C.", "one pair's passages over the highest saddle": {"100 °C": {"r²SCAN": -35.2, "PBEsol": -30.5, "RPBE": -29.3, "optB86b-vdW": -30.7}, "400 °C": {"r²SCAN": -13.7, "PBEsol": -11.1, "RPBE": -10.4, "optB86b-vdW": -11.2}, "800 °C": {"r²SCAN": -3.7, "PBEsol": -2.1, "RPBE": -1.7, "optB86b-vdW": -2.1}}}, "the lowest form, in r²SCAN": {"form": "The guest lies off the sites, 0.98 Å from the nearest. Empty sites: N (1.0 Å from the guest), N (2.1 Å from the guest).", "guest's nearest atoms' distances, Å": {"N": [2.27], "Nb": [2.3, 2.3, 2.37, 2.37, 2.86, 2.86]}, "guest's Bader charge, e": -1.61, "guest's Bader volume, Å³": 19.6, "guest's moment, μB": 0.0, "relaxation volume, Å³": 17.2, "atoms around the guest (x y z from it, Å)": "N -0.62 -2.19 0.00; Nb -0.66 1.51 1.61; Nb -0.66 1.51 -1.61; Nb 0.97 -1.45 1.59; Nb 0.97 -1.45 -1.59; Nb -2.11 -1.28 1.44; Nb -2.11 -1.28 -1.44; Nb 2.30 1.27 1.46; Nb 2.30 1.27 -1.46; N 0.89 0.45 2.96; N 0.89 0.45 -2.96; N -0.63 3.07 0.00; N 2.37 -2.19 0.00"}, "the highest saddle, in r²SCAN": {"on a hop in which": "an atom of N moves 2.93 Å", "that atom's nearest atoms' distances, Å": {"Nb": [2.02, 2.03, 2.23, 2.23, 2.5, 2.5], "N": [2.28]}, "guest's nearest atoms' distances, Å": {"N": [2.26], "Nb": [2.31, 2.31, 2.37, 2.37, 2.8, 2.81]}, "guest's Bader charge, e": -1.62, "guest's Bader volume, Å³": 19.6, "guest's moment, μB": 0.0, "relaxation volume, Å³": 19.4, "atoms around the guest (x y z from it, Å)": "N 1.60 1.59 0.00; Nb -1.64 -0.23 -1.60; Nb -1.64 -0.23 1.60; Nb 1.76 -0.18 -1.58; Nb 1.76 -0.18 1.58; Nb 0.08 2.38 1.48; Nb 0.08 2.38 -1.48; Nb 0.05 -2.68 -1.46; Nb 0.05 -2.68 1.46; N 0.06 -1.05 -2.95; N 0.06 -1.06 2.95; N -2.98 -1.05 0.00; N 3.09 -1.03 0.00; N -1.03 3.20 0.00"}, "path": {"about": "Energies here are r²SCAN's with the quicker settings, over form A, which is the lowest with the final ones. These hops can be repeated without end, and each round advances the guest by 2.56 Å along [1 2 0] on average.", "forms": {"A": {"energy, eV": 0.0, "form": "The guest lies off the sites, 0.98 Å from the nearest. Empty sites: N (1.0 Å from the guest), N (2.1 Å from the guest)."}, "B": {"energy, eV": 1.08, "form": "The guest is on a site of N, 0.18 Å from its centre. Empty site: N (5.1 Å from the guest)."}, "C": {"energy, eV": 0.33, "form": "The guest is on a site of N, 0.17 Å from its centre. Empty site: N (2.8 Å from the guest)."}}, "hops": [{"from": "A", "to": "B", "in which": "an atom of N moves 2.93 Å", "top, eV": 3.53}, {"from": "B", "to": "A", "in which": "an atom of N moves 2.93 Å", "top, eV": 3.53}, {"from": "A", "to": "A", "in which": "the guest moves 1.2 Å", "top, eV": 0.6}, {"from": "A", "to": "C", "in which": "the guest moves 0.82 Å", "top, eV": 0.38}, {"from": "C", "to": "C", "in which": "an atom of N moves 2.96 Å", "top, eV": 3.05}, {"from": "C", "to": "A", "in which": "the guest moves 0.82 Å", "top, eV": 0.38}]}, "run_times": ["r²SCAN relaxation of the perfect supercell, in our DFT code (128 atoms): 78 s on 16 vCPUs (AMD EPYC).", "r²SCAN single points at the full cutoff, on the fine mesh with a search for lower electronic states, and on the coarse mesh, in our DFT code, 7 runs (127 to 128 atoms): 35 to 75 s each on one H100.", "single points in PBEsol, RPBE, optB86b-vdW, in our DFT code, 4 runs (127 to 128 atoms): 11 to 65 s each on one H100.", "relaxations of a reference crystal or molecule in each functional, in our DFT code, 8 runs (1 to 2 atoms): 7 to 24 s each on 8 vCPUs (AMD EPYC).", "a search for forms and paths with the learned potential PET-OMat-S 1.0, which only proposes structures (127 atoms): 889 s on 8 vCPUs (AMD EPYC).", "a stretch of the search for the lowest path, which is many r²SCAN relaxations and elastic bands, in our DFT code (127 atoms): 254 s on one H100.", "a search for single sites' forms with the learned potential PET-OMat-S 1.0, which only proposes structures, 2 runs (127 to 128 atoms): 58 to 200 s each on 4 vCPUs (Intel Xeon).", "r²SCAN relaxations of one site, in our DFT code, 2 runs (127 to 128 atoms): 66 to 198 s each on 8 vCPUs (AMD EPYC, AMD EPYC 9755)."]}